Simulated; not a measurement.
{"formula": "Y6UO12", "space_group": "R-3", "property": "Bader charges", "method": {"name": "r²SCAN, with Bader's analysis of the density", "program": "our DFT code", "known_error": "In our tests on over 100 crystals, our DFT code's and VASP's mean charges of an element differed by 0.01 e in the median, and by about 0.3 e at most, in perchlorates, where our DFT code's match a calculation with all the electrons."}, "notes": ["Sites are numbered by element in the order of the structure's list, and are given only where an element's atoms differ by 0.05 e or more.", "A Bader charge is not an oxidation state: in a salt it's usually smaller, and in an alloy it also counts how the atoms share the space.", "Our own script averages the atoms' charges, and gives any maximum of the density on a bond between two like atoms of a non-metal or metalloid to those atoms.", "The values leave out spin–orbit coupling.", "The remaining notes are on the crystal's structure and ground state.", "Where empty 5f levels set the gap, that in r²SCAN can be far narrower than a hybrid functional's, and we haven't tested it against measurement.", "With spin–orbit coupling a gap in r²SCAN is usually too narrow, so it needn't be nearer the real one than the gap without."], "values": {"mean_charges_e": {"Y": 2.24, "U": 2.97, "O": -1.37}, "charges_of_unlike_sites_e": {"O1": -1.45, "O2": -1.28}, "mean_basin_volumes_Å3": {"Y": 12.6, "U": 14.4, "O": 14.8}}, "structure": {"cell": {"a": 9.945, "c": 9.373}, "sites": [["Y", "18f", 0.0376, 0.2511, 0.6417], ["U", "3a", 0, 0, 0], ["O", "18f", 0.03, 0.2205, 0.3978], ["O", "18f", 0.0358, 0.1958, 0.887]], "relaxed_in": "r²SCAN", "starting_structure": "a calculated one from the Materials Project"}, "ground_state": {"method": "r²SCAN", "program": "our DFT code", "energy_above_hull_meV_per_atom": 0, "magnetic_order": "none"}, "run_times": {"this_property": ["Our DFT code, r²SCAN single point with Bader charges (19 atoms, 160 k-points): 8 s on 16 vCPUs (AMD EPYC)."]}}